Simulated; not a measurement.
{"formula": "Ba4ZnTiTa2O12", "space_group": "P4/mmm", "property": "electric field gradients and quadrupole couplings", "method": {"name": "r²SCAN", "program": "dft", "known_error": "In our tests on 74 crystals, 83 quadrupole couplings of various elements lay typically 10% from the measured ones, and within 25% four times in five, though small ones can be far off."}, "notes": ["The gradients are for atoms at rest. Vzz is the tensor's principal value of largest size. A coupling is the size of eQVzz/h, for the isotope's tabulated quadrupole moment Q (Stone, IAEA, INDC(NDS)-0833, 2021). A site's number counts its element's sites in the structure's order.", "Spin–orbit coupling is left out, which can move the gradients at and beside Ta. In our tests it moved some heavy elements' by next to nothing, and Bi's in Bi₂Se₃ by over half.", "The remaining notes are on the crystal's structure and ground state.", "The gap in r²SCAN is typically 20 to 30% too narrow, by our tests."], "caution": "Some of these results are doubtful; see the notes after them.", "structure": {"cell": {"a": 5.744, "c": 8.15}, "sites": [["Ba", "4i", 0, 0.5, 0.2412], ["Zn", "1a", 0, 0, 0], ["Ti", "1d", 0.5, 0.5, 0.5], ["Ta", "1b", 0, 0, 0.5], ["Ta", "1c", 0.5, 0.5, 0], ["O", "2g", 0, 0, 0.2627], ["O", "2h", 0.5, 0.5, 0.2555], ["O", "4j", 0.2591, 0.2591, 0], ["O", "4k", 0.2522, 0.2522, 0.5]], "relaxed_in": "r²SCAN", "starting_structure": "a calculated one from the Materials Project"}, "values": {"sites": {"Ba": {"Vzz_1e21_V_per_m2": 0.092, "asymmetry": 0.9, "isotope": "137Ba", "quadrupole_coupling_size_MHz": 0.525, "highest_NQR_line_MHz": 0.296}, "Zn": {"Vzz_1e21_V_per_m2": 1.45, "asymmetry": 0.0, "Vzz_axis": "along c (towards a neighbouring O)", "isotope": "67Zn", "quadrupole_coupling_size_MHz": 4.29, "highest_NQR_line_MHz": 1.29}, "Ti": {"Vzz_1e21_V_per_m2": -1.23, "asymmetry": 0.0, "isotope": "49Ti", "quadrupole_coupling_size_MHz": 7.36, "highest_NQR_line_MHz": 1.58}, "Ta1": {"Vzz_1e21_V_per_m2": -42.9, "asymmetry": 0.0, "isotope": "181Ta", "quadrupole_coupling_size_MHz": 3290, "highest_NQR_line_MHz": 705}, "Ta2": {"Vzz_1e21_V_per_m2": 41.9, "asymmetry": 0.0, "isotope": "181Ta", "quadrupole_coupling_size_MHz": 3209, "highest_NQR_line_MHz": 688}, "O1": {"Vzz_1e21_V_per_m2": 0.3, "asymmetry": 0.0, "isotope": "17O", "quadrupole_coupling_size_MHz": 0.188, "highest_NQR_line_MHz": 0.057}, "O2": {"Vzz_1e21_V_per_m2": 3.45, "asymmetry": 0.0, "isotope": "17O", "quadrupole_coupling_size_MHz": 2.14, "highest_NQR_line_MHz": 0.641}, "O3": {"Vzz_1e21_V_per_m2": -2.0, "asymmetry": 0.32, "isotope": "17O", "quadrupole_coupling_size_MHz": 1.24, "highest_NQR_line_MHz": 0.365}, "O4": {"Vzz_1e21_V_per_m2": 3.11, "asymmetry": 0.63, "isotope": "17O", "quadrupole_coupling_size_MHz": 1.93, "highest_NQR_line_MHz": 0.541}}}, "ground_state": {"method": "r²SCAN", "program": "dft", "energy_above_hull_meV_per_atom": 18, "magnetic_order": "none"}, "notes_on_the_results": {"notes": ["Where the asymmetry is near 1, Vzz's sign and axis say little.", "The remaining notes are on the crystal's structure and ground state.", "Another structure of this formula, one from the Materials Project in space group I4_1/amd, lies 10 meV per atom below the crystal."]}, "run_times": {"this_property": ["r²SCAN single point with electric field gradients (20 atoms, 150 k-points): 18 s on 4 vCPUs (AMD EPYC)."]}}